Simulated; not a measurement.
{"formula": "La2ZnHfO6", "space_group": "R-3", "property": "Bader charges", "method": {"name": "r²SCAN, with Bader's analysis of the density", "program": "our DFT code", "known_error": "In our tests on over 100 crystals, our DFT code's and VASP's mean charges of an element differed by 0.01 e in the median, and by about 0.3 e at most, in perchlorates, where our DFT code's match a calculation with all the electrons."}, "notes": ["A Bader charge is not an oxidation state: in a salt it's usually smaller, and in an alloy it also counts how the atoms share the space.", "Our own script averages the atoms' charges, and gives any maximum of the density on a bond between two like atoms of a non-metal or metalloid to those atoms.", "The values leave out spin–orbit coupling.", "The remaining notes are on the crystal's structure and ground state.", "The gap in r²SCAN is typically 20 to 30% too narrow, by our tests."], "structure": {"cell": {"a": 5.762, "c": 13.77}, "sites": [["La", "6c", 0, 0, 0.2475], ["Zn", "3a", 0, 0, 0], ["Hf", "3b", 0, 0, 0.5], ["O", "18f", 0.0039, 0.4127, 0.2495]], "relaxed_in": "r²SCAN", "starting_structure": "a calculated one from the Alexandria database"}, "values": {"mean_charges_e": {"La": 2.14, "Zn": 1.37, "Hf": 2.62, "O": -1.38}, "mean_basin_volumes_Å3": {"La": 18.3, "Zn": 8.5, "Hf": 9.5, "O": 12.9}}, "ground_state": {"method": "r²SCAN", "program": "our DFT code", "energy_above_hull_meV_per_atom": 50, "magnetic_order": "none"}, "run_times": {"this_property": ["Our DFT code, r²SCAN single point with Bader charges (10 atoms, 7×7×7 k-mesh): 20 s on 4 vCPUs (AMD EPYC)."]}}